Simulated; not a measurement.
{"material": "amorphous SiO₂/largely crystalline HfO₂ with an oxide layer of 50% Ga and 50% Po", "family": "dipole layers between amorphous silica and largely crystalline hafnia", "design": {"dopant": "Ga", "codopant": "Po", "share": 50}, "added_cations_1e14_per_cm2": {"Ga": 3.63, "Po": 3.63}, "method": "Learned potentials made this structure. NEP89 quenched the two films, and PET-MAD relaxed them, and then, with every mass set to 25 u, melted the middle of the stack at 5000 K, held it at 3200 K for 4.5 ps, cooled it to 1400 K in 9 ps and then to 100 K, and relaxed it. r²SCAN at 500 eV (PAW, Γ point, dipole correction) then relaxed it for up to 12 steps, towards 0.12 eV/Å. Atoms tagged 0 stayed where the potentials put them, and those tagged 2 moved as one body. The undoped stacks' and crystalline oxides' values were calculated beforehand in the DFT code, with the same PAW files. A threshold shift is the vacuum step of a blank, which is the same stack with a layer of HfO₂, less this stack's.", "check_against_measurements": "This method missed its check: for six elements, differences between mean shifts were 0.32 V off, where 0.25 was allowed and predicting no change gives 0.44. That supports a large change's direction, and not its size. The other quantities are unchecked. No measured shift was compared for Ga. No measured shift was compared for Po.", "limits": "There is no silicon channel, gate metal or fixed charge, and the layer was put at the interface by hand. The potentials have no explicit long-range electrostatics. PET-MAD's energies favour large dipoles more than r²SCAN's do, so it probably exaggerates differences between layers. The slab's free faces can set its gap. The melt's height is fixed by an assumed volume for each oxide, which the added thickness mostly repeats.", "note": "This is one small glass. Its step scatters from glass to glass by 0.6 to 1.2 V, depending on the layer, so only the mean of many is a prediction. A state's shares are as the DFT code divides it among the atoms, and another division would give other shares.", "zero_of_the_shifts": "The blank only adds HfO₂ to HfO₂, which should shift nothing, yet its vacuum step lies 0.26 ± 0.05 V from that of the stack with no layer, for an unknown cause. So the zero of these shifts is unsure by about that much, and those from the blank were mostly more negative than the measured ones.", "threshold_shift_of_all_cells_V": {"mean": -0.516, "standard_error": 0.066, "cells": 127, "mean_from_the_stack_with_no_layer": -0.252}, "r2SCAN": {"vacuum_step_hafnia_less_silica_eV": -0.435, "slab_gap_eV": 2.349, "highest_filled_state_shares": {"O": 0.96, "Si": 0.0, "Hf": 0.04, "Po": 0.0, "Ga": 0.0}, "lowest_empty_state_shares": {"O": 0.44, "Si": 0.04, "Hf": 0.01, "Po": 0.52, "Ga": 0.0}, "threshold_shift_V": -1.423, "largest_force_left_eV_per_angstrom": 0.426, "dopants": {"Ga": {"effective_coordination_number": 4.15, "oxygen_bond_angstrom": 1.887, "share_of_its_oxygens_on_Si": 0.27, "share_of_its_oxygens_on_Hf": 0.67}, "Po": {"effective_coordination_number": 3.7, "oxygen_bond_angstrom": 2.085, "share_of_its_oxygens_on_Si": 0.38, "share_of_its_oxygens_on_Hf": 0.69}}, "Si_O_Si_bridges": 41, "oxygens_on_one_Si": 14, "O_O_bonds": 0}, "structure_from_the_learned_potentials": {"cell_angstrom": [10.5, 10.5, 29.0], "elements": "O O Si O Si O O O O O Si Si O O O O O O O Si O O Si O O O O O Si O O O O Si O Si O Si O O Si O O O Si O O O Si O Si Si Si Si Si O O O O O O O O O Si Si Si Si O Si O Si Hf O O O Hf Hf O O O O O O Hf Hf O O O O O O O O O O O O O O O Hf Hf O O Hf Hf O O Hf Hf O O O Hf O O Hf Hf Hf O Hf O O O O O Hf O O Hf Hf O Hf O O O O Hf Hf O O Hf Hf Po O Ga O Po O Po O O O O Ga O Po O O Ga O Ga O O O", "tags": "0001001101111000001110110011010100000101011001001011111111001111100000001122122121212221211112212222221121111222212211221121211222112111121211121111111111111111111111", "positions_angstrom": [[3.497, 2.172, 6.22], [4.709, 10.22, 8.547], [0.591, 2.062, 8.582], [7.483, 2.614, 9.2], [2.102, 1.363, 6.23], [1.678, 7.81, 5.122], [0.602, 2.001, 10.217], [2.021, 6.086, 12.596], [9.574, 1.588, 8.238], [8.342, 0.582, 10.575], [7.09, 4.08, 9.712], [9.459, 5.344, 11.611], [5.738, 0.824, 10.686], [1.025, 2.388, 5.564], [9.637, 4.157, 6.313], [4.038, 8.484, 5.774], [7.383, 0.137, 8.189], [5.687, 0.768, 6.38], [5.931, 4.068, 10.871], [5.882, 5.081, 12.153], [10.22, 6.161, 10.364], [10.448, 8.305, 8.855], [4.637, 1.01, 9.529], [8.312, 4.654, 10.641], [1.365, 6.654, 7.502], [8.922, 6.267, 7.933], [7.969, 7.642, 9.865], [2.405, 8.035, 9.76], [2.509, 8.99, 5.88], [7.011, 9.128, 11.746], [2.26, 10.498, 5.355], [3.721, 5.975, 10.454], [4.19, 7.248, 8.15], [8.236, 1.189, 9.057], [9.948, 6.637, 5.587], [6.011, 10.142, 7.521], [7.526, 5.428, 5.893], [3.896, 7.394, 9.705], [5.747, 3.474, 6.294], [2.407, 0.105, 15.045], [4.978, 2.168, 6.834], [9.882, 1.324, 18.973], [10.12, 4.108, 12.572], [4.911, 2.234, 8.477], [9.001, 5.64, 6.441], [4.514, 8.59, 16.409], [5.216, 6.1, 6.254], [1.629, 1.094, 7.778], [9.896, 3.161, 13.953], [0.963, 3.523, 7.942], [6.667, 7.841, 10.817], [9.396, 7.08, 9.261], [0.889, 0.707, 15.185], [3.084, 5.255, 11.758], [6.443, 4.968, 15.059], [6.348, 6.556, 11.706], [6.779, 4.858, 13.465], [2.458, 3.846, 11.192], [6.573, 4.87, 8.347], [2.074, 9.091, 7.432], [6.967, 0.812, 12.975], [3.205, 1.134, 10.26], [8.393, 2.635, 13.998], [4.363, 4.949, 12.704], [7.022, 0.256, 11.504], [6.244, 4.941, 6.74], [4.938, 7.596, 6.782], [1.471, 7.997, 8.428], [6.199, 8.6, 7.054], [1.042, 6.544, 5.903], [1.518, 5.007, 5.62], [0.704, 3.779, 6.339], [9.862, 9.773, 19.719], [5.405, 0.116, 15.099], [6.339, 6.585, 22.063], [9.839, 4.062, 21.873], [6.516, 4.341, 19.511], [8.088, 5.47, 22.355], [8.084, 9.349, 23.809], [5.404, 4.618, 17.748], [6.339, 4.06, 21.871], [8.124, 5.419, 20.198], [2.838, 6.584, 22.064], [0.119, 7.491, 14.804], [4.588, 5.47, 22.355], [1.087, 0.222, 22.341], [8.092, 6.91, 23.875], [6.361, 10.344, 18.309], [9.838, 1.341, 22.055], [9.038, 6.534, 12.616], [7.991, 0.075, 20.238], [0.824, 1.479, 16.588], [4.639, 5.083, 20.207], [4.586, 9.35, 23.813], [4.588, 6.909, 23.878], [1.041, 5.508, 20.264], [6.335, 9.313, 21.859], [4.586, 4.096, 23.824], [9.838, 6.587, 22.053], [4.586, 1.654, 23.87], [9.838, 9.316, 21.857], [6.339, 8.059, 23.446], [2.107, 7.598, 13.866], [2.691, 10.373, 18.008], [2.838, 9.31, 21.859], [6.509, 8.879, 19.606], [9.801, 6.552, 19.617], [4.538, 1.588, 17.134], [6.464, 7.2, 18.432], [1.087, 5.47, 22.354], [9.838, 8.058, 23.44], [1.089, 4.096, 23.826], [1.088, 1.653, 23.872], [6.239, 2.334, 19.406], [2.838, 8.059, 23.446], [2.837, 1.337, 22.054], [9.838, 6.714, 17.655], [1.334, 1.632, 18.477], [9.838, 2.803, 23.453], [6.338, 2.803, 23.451], [8.516, 8.108, 19.892], [6.796, 1.672, 14.766], [8.087, 4.096, 23.827], [3.201, 2.44, 19.342], [2.836, 4.06, 21.87], [8.019, 8.277, 15.25], [1.241, 0.212, 20.192], [4.586, 0.221, 22.339], [1.083, 6.909, 23.875], [6.338, 1.337, 22.057], [4.77, 6.75, 17.578], [2.709, 4.4, 19.724], [8.088, 1.654, 23.874], [2.705, 9.18, 19.686], [1.249, 3.645, 18.381], [7.893, 1.74, 16.43], [9.146, 9.702, 17.82], [1.086, 9.349, 23.812], [9.512, 8.334, 16.466], [8.088, 0.224, 22.34], [4.47, 10.429, 20.22], [4.2, 8.01, 19.136], [7.883, 1.322, 18.478], [2.838, 2.803, 23.449], [1.994, 1.961, 11.649], [5.476, 6.225, 15.501], [4.719, 1.303, 19.02], [5.728, 3.414, 15.229], [5.606, 8.514, 14.652], [2.974, 5.682, 18.092], [9.533, 8.49, 13.352], [0.796, 8.228, 19.56], [2.547, 6.679, 15.601], [0.935, 8.791, 12.686], [0.51, 1.867, 13.912], [3.771, 10.483, 16.353], [3.891, 8.376, 13.55], [1.579, 5.132, 16.594], [10.159, 3.832, 15.429], [2.92, 3.786, 15.912], [8.677, 3.604, 16.585], [10.254, 10.027, 15.132], [4.501, 3.379, 16.695], [5.201, 8.199, 10.222], [7.752, 5.008, 15.937], [8.182, 3.45, 18.338]]}, "structure_after_r2SCAN": {"cell_angstrom": [10.5, 10.5, 29.0], "elements": "O O Si O Si O O O O O Si Si O O O O O O O Si O O Si O O O O O Si O O O O Si O Si O Si O O Si O O O Si O O O Si O Si Si Si Si Si O O O O O O O O O Si Si Si Si O Si O Si Hf O O O Hf Hf O O O O O O Hf Hf O O O O O O O O O O O O O O O Hf Hf O O Hf Hf O O Hf Hf O O O Hf O O Hf Hf Hf O Hf O O O O O Hf O O Hf Hf O Hf O O O O Hf Hf O O Hf Hf Po O Ga O Po O Po O O O O Ga O Po O O Ga O Ga O O O", "tags": "0001001101111000001110110011010100000101011001001011111111001111100000001122122121212221211112212222221121111222212211221121211222112111121211121111111111111111111111", "positions_angstrom": [[3.497, 2.172, 6.22], [4.709, 10.22, 8.547], [0.591, 2.062, 8.582], [7.49, 2.609, 9.189], [2.102, 1.363, 6.23], [1.678, 7.81, 5.122], [0.649, 2.027, 10.212], [2.095, 6.222, 12.581], [9.574, 1.588, 8.238], [8.384, 0.572, 10.566], [7.089, 4.07, 9.693], [9.426, 5.481, 11.481], [5.792, 0.842, 10.684], [1.025, 2.388, 5.564], [9.637, 4.157, 6.313], [4.038, 8.484, 5.774], [7.383, 0.137, 8.189], [5.687, 0.768, 6.38], [5.964, 3.977, 10.882], [5.903, 5.136, 12.032], [10.236, 6.215, 10.256], [10.448, 8.305, 8.855], [4.663, 1.012, 9.536], [8.307, 4.73, 10.538], [1.365, 6.654, 7.502], [8.922, 6.267, 7.933], [7.96, 7.778, 9.727], [2.391, 8.042, 9.758], [2.509, 8.99, 5.88], [6.994, 9.114, 11.678], [2.26, 10.498, 5.355], [3.682, 5.959, 10.408], [4.19, 7.248, 8.15], [8.236, 1.189, 9.057], [9.948, 6.637, 5.587], [6.011, 10.142, 7.521], [7.526, 5.428, 5.893], [3.875, 7.399, 9.702], [5.747, 3.474, 6.294], [2.35, 0.51, 14.652], [4.978, 2.168, 6.834], [9.656, 1.729, 18.527], [10.15, 4.331, 12.399], [4.911, 2.234, 8.477], [9.001, 5.64, 6.441], [4.42, 9.095, 16.089], [5.216, 6.1, 6.254], [1.629, 1.094, 7.778], [9.782, 3.377, 13.691], [0.963, 3.523, 7.942], [6.643, 7.894, 10.671], [9.375, 7.134, 9.204], [0.805, 0.981, 14.88], [3.09, 5.282, 11.768], [6.406, 5.403, 14.861], [6.338, 6.491, 11.317], [6.867, 5.185, 13.306], [2.456, 3.82, 11.392], [6.573, 4.87, 8.347], [2.074, 9.091, 7.432], [7.105, 0.697, 13.004], [3.263, 1.157, 10.298], [8.269, 2.893, 13.566], [4.419, 5.031, 12.658], [7.065, 0.247, 11.493], [6.244, 4.941, 6.74], [4.938, 7.596, 6.782], [1.471, 7.997, 8.428], [6.199, 8.6, 7.054], [1.042, 6.544, 5.903], [1.518, 5.007, 5.62], [0.704, 3.779, 6.339], [9.663, 10.21, 19.339], [5.206, 0.622, 14.757], [6.136, 7.037, 21.7], [9.636, 4.514, 21.51], [6.277, 4.822, 19.186], [7.885, 5.922, 21.992], [7.881, 9.801, 23.446], [5.235, 5.09, 17.372], [6.135, 4.513, 21.508], [7.91, 5.892, 19.823], [2.635, 7.037, 21.702], [0.162, 7.673, 14.518], [4.384, 5.923, 21.992], [0.884, 0.674, 21.978], [7.888, 7.362, 23.512], [6.224, 10.789, 17.92], [9.634, 1.794, 21.692], [8.99, 6.737, 12.4], [7.801, 0.539, 19.87], [0.691, 1.825, 16.217], [4.401, 5.5, 19.846], [4.382, 9.802, 23.45], [4.385, 7.361, 23.515], [0.842, 5.921, 19.888], [6.132, 9.765, 21.496], [4.383, 4.548, 23.461], [9.635, 7.04, 21.69], [4.383, 2.106, 23.507], [9.635, 9.768, 21.494], [6.136, 8.512, 23.082], [2.192, 7.888, 13.645], [2.502, 10.836, 17.643], [2.635, 9.763, 21.496], [6.419, 9.374, 19.29], [9.629, 6.973, 19.303], [4.346, 2.055, 16.827], [6.035, 7.74, 18.194], [0.884, 5.922, 21.991], [9.635, 8.51, 23.077], [0.886, 4.548, 23.463], [0.884, 2.106, 23.509], [5.967, 2.803, 19.07], [2.635, 8.511, 23.083], [2.634, 1.789, 21.69], [9.79, 7.016, 17.334], [1.12, 2.047, 18.111], [9.635, 3.256, 23.09], [6.134, 3.255, 23.088], [8.308, 8.557, 19.531], [6.71, 2.058, 14.494], [7.883, 4.548, 23.464], [2.943, 2.838, 19.027], [2.633, 4.513, 21.507], [8.07, 8.538, 14.827], [1.003, 0.688, 19.819], [4.383, 0.673, 21.976], [0.88, 7.361, 23.512], [6.134, 1.789, 21.694], [4.423, 7.19, 17.173], [2.496, 4.791, 19.393], [7.884, 2.106, 23.51], [2.447, 9.634, 19.344], [1.006, 4.055, 17.94], [7.772, 2.145, 16.114], [9.032, 9.984, 17.441], [0.883, 9.801, 23.449], [9.494, 8.635, 16.137], [7.884, 0.676, 21.977], [4.32, 10.78, 19.812], [3.5, 8.225, 18.599], [7.629, 1.799, 18.186], [2.634, 3.255, 23.086], [2.003, 1.911, 11.671], [5.454, 6.703, 15.142], [4.472, 1.745, 18.696], [5.679, 3.84, 14.983], [5.589, 9.016, 14.414], [2.784, 5.897, 17.701], [9.588, 8.644, 13.084], [0.555, 8.674, 19.244], [2.596, 7.14, 15.495], [1.028, 9.054, 12.464], [0.373, 2.08, 13.608], [3.646, 10.936, 16.047], [3.986, 8.647, 13.254], [1.431, 5.464, 16.207], [9.997, 4.06, 15.153], [2.776, 4.173, 15.459], [8.575, 4.012, 16.36], [10.271, 10.232, 14.84], [4.337, 3.835, 16.337], [5.14, 8.28, 10.195], [7.708, 5.46, 15.754], [7.962, 3.872, 18.058]]}, "run_times": ["melt and quench of 2 cells with the learned potential PET-MAD, 64 runs (166 atoms): 2,006 to 6,921 s each on 4 vCPUs (AMD EPYC, Intel Xeon).", "r²SCAN relaxation, 128 runs (166 atoms): 451 to 1,874 s each on 16 vCPUs (AMD EPYC, Intel Xeon).", "HSE06 single point, 4 runs (166 atoms): 658 to 1,834 s each on 16 vCPUs (AMD EPYC, Intel Xeon)."]}